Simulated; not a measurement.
{"property": "binding of a point defect to a dislocation", "host": "SiC", "host_structure": "zinc-blende", "dislocation": "30° Shockley partial", "burgers_vector": "1/6⟨112⟩, 1.78 Å long", "line": "⟨110⟩", "glide_plane": "{111}", "core": "C core", "form": "glide set, with its core atoms paired along the line", "defect": "interstitial Na", "series": ["Interstitials at the 30° Shockley partial (C core) in 3C-SiC, by defect", "Interstitial Na at the dislocations of 3C-SiC, by dislocation"], "definition": "The defect's energy in the perfect crystal less that at its best place found at the core, each over the same cell without it, so that a positive value means attraction. The defect is defined by the atoms added and removed, and may take any shape. The main value has the Fermi level at the middle of each method's own gap, and on each side the charge that HSE06 makes stable there, among those found. The cores' own bands keep their filling.", "cell": "A periodic cell of 576 atoms, 12.3 Å long along the line, has two straight dislocations of opposite sign, joined by a ribbon of intrinsic stacking fault. Each lies 15 Å from the nearest other, and the cell was strained to cancel its mean stress, except along the line. The two cores are chemically unlike. One dislocation takes the defect.", "method": "Plane-wave PAW DFT in our DFT code, at 0 K, with no vibrations or spin–orbit coupling. Every run has a cutoff of 330 eV (the middle of its fade, and below the program's default for many elements) and Gaussian smearing of 0.01 eV. r²SCAN relaxed the structures, at its own lattice. The values in HSE06 and a dielectric-dependent r²SCAN hybrid (15.3% exact exchange, which is 1/ε∞ in r²SCAN) are single points on those. Each supercell's energy follows our DFT code's search for lower electronic states, magnetic ones included. The reference is a perfect supercell of 576 atoms with the same length along the line. Forces are under 0.02 eV/Å, at the k-point (¼, ¼, ¼). Charged cells have Kumagai and Oba's correction, with r²SCAN's static permittivity (a mean of 9.8), and the two cells are aligned by the potential at the atoms farthest from the cores. A charge counts only where our own test finds its carriers bound to the defect, and not spread through the cell or along a core. A carrier that only a hybrid's own relaxation would trap is missed.", "search": "At the core the learned potential PET-MAD made 96 relaxations, from unlike hollows and other places and from random leaps. At each charge of the main search another learned potential relaxed 76 starts. In 88 more in all, the interstitial had changed places with a near atom. DFT relaxed 10 structures: the lowest of those, and at other charges its own lowest and some with a bond opened. The perfect crystal was searched likewise, with 6 in DFT.", "known_errors": "This kind of calculation missed its small check against measurements. In Si, r²SCAN binds neutral O 44% and neutral B 90% more strongly than measured, and neutral Au 53% more weakly, though measurements average over sites. A weaker check of sites, mostly against images of nitride alloys, passed with 9 of 10: in eight cases in GaN, AlN and diamond (four from one experiment) r²SCAN puts the solute on the observed side of the core, as its size alone would, and in GaN it picks the dislocation that gathers more Al, but not the one that gathers more Mg. Binding energies in other hosts, and the charge levels, are unchecked. In 15 repeats, a cell with 1.8 times the atoms changed r²SCAN's binding by 0.025 eV (3%) on average, and by up to 0.08 eV (20%) for a charged dopant in GaAs. In 5, a longer line changed it by 0.016 eV (1%) on average. In 29 random cases, two searches from different seeds, one twice as wide and neither with exchanges of atoms, gave main values within 0.05 eV in 25. For a vacancy and an interstitial in SiC they differed by 0.6 and 0.7 eV (19 and 66%). In 6 cases the energy at some charge differed by over 0.1 eV, so the other charges and the levels are less sure. On 67 bindings in 14 semiconductors, r²SCAN in VASP differed by 0.024 eV (2%) on average, and at most by 0.18 eV (43%), for Cu in InP. That leaves out five in which VASP ended in another spin state, and those in which it gave no value. In 58 tests of r²SCAN, PBEsol and RPBE on small cells, these settings gave forces within 0.5% of those at 600 eV with the default cores.", "charge": {"at_the_core": 1, "in_the_perfect_crystal": 1}, "binding_energy_eV": {"r²SCAN": 4.49, "HSE06": 4.48, "dielectric-dependent r²SCAN hybrid": 4.5}, "agreement": "All find attraction. They span 0.02 eV, or 0% of their mean size.", "by_charge": {"+3": {"r²SCAN at the core": "changes the other dislocation's bonds, probably by passing carriers to it", "r²SCAN in the perfect crystal": "leaves holes in a band"}, "+1": {"r²SCAN at the core": "5 C + 6 Si at 2.27–2.65 Å, 0.0 μB", "r²SCAN in the perfect crystal": "4 C + 6 Si at 1.99–2.33 Å, 0.0 μB", "binding_eV": {"r²SCAN": 4.49, "HSE06": 4.48}}, "0": {"r²SCAN at the core": "7 C + 5 Si at 2.27–2.83 Å, 1.0 μB, but not stable while the clean core is neutral, so the core itself may hold these carriers", "r²SCAN in the perfect crystal": "leaves electrons in a band"}, "−1": {"r²SCAN at the core": "6 C + 4 Si at 2.26–2.62 Å, 0.0 μB, but not stable while the clean core is neutral, so the core itself may hold these carriers", "r²SCAN in the perfect crystal": "leaves electrons in a band"}, "−3": {"r²SCAN at the core": "leaves electrons in a band", "r²SCAN in the perfect crystal": "not calculated"}}, "charge_levels": {"about": "Transitions between the charges that count, in eV above the perfect crystal's valence edge, so with no shallow, hydrogen-like ones. HSE06 has only the charges that r²SCAN makes stable in or near its gap, at the core or in the crystal. The core's are given only within the window in which the clean core stays neutral, as judged by the clean array's bands and by opening a bond to trap two carriers.", "r²SCAN": {"crystal's_gap": 1.72, "in_the_perfect_crystal": "none found", "window": [0.49, 1.72], "at_the_core": "none found", "binding_eV_with_the_Fermi_level_at_the_window's_ends": [4.49, 4.51]}, "HSE06": {"crystal's_gap": 2.23, "in_the_perfect_crystal": "none found", "window": [0.53, 2.23], "at_the_core": "none found", "binding_eV_with_the_Fermi_level_at_the_window's_ends": [4.48, 4.48]}}, "structures_in_r²SCAN": {"about": "Of the main states. Atoms are given in Å from the guest, with z along the line, and at the core y normal to {111}. The crystal's nearest neighbours are 1.89 Å apart. An interstitial's clean site is the six nearest atoms of the clean cell. A Löwdin charge depends on its basis, and suits only a comparison of the two places.", "clean_core": {"period_ang": 6.16, "in_6.16_ang_of_line": {"rings_of_3_4_5_or_7_atoms": {"5": 3}, "atoms_without_their_four_usual_neighbours": {"C bonded to 1 C and 3 Si": 2}}, "shortest_and_longest_bonds_ang": {"Si–C": [1.81, 1.98], "C–C": [1.74, 1.74]}, "least_and_greatest_bond_angle_deg": [89, 128]}, "at_the_core": {"ang_from_the_core's_middle": 0.4, "side": "the extra half-plane's (compressed)", "clean_site's_Voronoi_volume_percent_over_the_crystal's": 3.7, "electron's_potential_energy_at_the_clean_site_over_the_far_atoms'_eV": -0.38, "nearest_atoms": "5 C + 6 Si at 2.27–2.65 Å", "host_atoms_that_moved_over_0.3_bonds": 0, "Lowdin_charge_e": 0.82, "moment_added_to_the_cell_muB": 0.0, "charge_correction_eV": 0.1, "atoms": ["Na 0.00 0.00 0.00", "C -0.03 -0.13 -2.26", "C -0.02 -0.11 2.27", "Si 1.69 0.69 1.48", "Si -1.71 0.69 -1.47", "C 2.42 0.05 -0.23", "C -2.43 0.03 0.22", "C 0.79 -2.43 -0.02", "Si -0.04 -1.97 1.69", "Si -0.03 -1.98 -1.69", "Si 1.64 0.66 -1.94", "Si -1.67 0.68 1.94", "C 1.39 2.50 0.96", "C -1.40 2.53 -0.98", "Si 2.57 -1.85 -0.15", "Si -2.62 -1.88 0.15", "Si 0.44 3.13 -0.70"]}, "in_the_perfect_crystal": {"nearest_atoms": "4 C + 6 Si at 1.99–2.33 Å", "host_atoms_that_moved_over_0.3_bonds": 0, "Lowdin_charge_e": 0.8, "moment_added_to_the_cell_muB": 0.0, "charge_correction_eV": 0.1, "atoms": ["Na 0.00 0.00 0.00", "C -0.94 0.66 -1.62", "C 1.87 0.67 0.00", "C -0.94 0.66 1.62", "C 0.00 -1.99 0.00", "Si 0.95 1.35 -1.64", "Si 0.95 1.35 1.64", "Si -0.95 -1.34 -1.64", "Si -0.95 -1.34 1.64", "Si 1.90 -1.34 0.00", "Si -1.90 1.34 0.00"]}}, "run_times": ["r²SCAN relaxation of the host alone in the dipole's cell, with a search for lower electronic states, in our DFT code (576 atoms): 290 s on 16 vCPUs (AMD EPYC).", "a search of a defect's sites and shapes, with the learned potential PET-MAD, 2 runs (576 atoms): 459 to 555 s each on 16 vCPUs (AMD EPYC).", "r²SCAN relaxation of the defect in the dipole's cell, with a search for lower electronic states, in our DFT code, 10 runs (577 atoms): 19 to 35 s each on one H100.", "relaxations with a learned potential, and not DFT, 12 runs (577 atoms): 9 to 23 s each on one shared H100.", "r²SCAN relaxation of the host after the guest has left, in the dipole's cell, with a search for lower electronic states, in our DFT code, 2 runs (576 atoms): 19 to 24 s each on one H100.", "HSE06 single point of the defect in the dipole's cell, with a search for lower electronic states, in our DFT code, 2 runs (577 atoms): 30 to 31 s each on one H100.", "HSE06 single point of the host alone in the dipole's cell, with a search for lower electronic states, in our DFT code (576 atoms): 27 s on one H200.", "r²SCAN relaxation of carriers that the clean core traps, in the dipole's cell, with a search for lower electronic states, in our DFT code, 2 runs (576 atoms): 24 to 25 s each on one H100.", "HSE06 single point of carriers that the clean core traps, in the dipole's cell, with a search for lower electronic states, in our DFT code (576 atoms): 36 s on one H100.", "dielectric-dependent r²SCAN hybrid single point of the defect in the dipole's cell, with a search for lower electronic states, in our DFT code (577 atoms): 41 s on one H100.", "dielectric-dependent r²SCAN hybrid single point of the host alone in the dipole's cell, with a search for lower electronic states, in our DFT code (576 atoms): 38 s on one H200.", "r²SCAN relaxation of the host alone in the perfect supercell, with a search for lower electronic states, in our DFT code (576 atoms): 245 s on 16 vCPUs (AMD EPYC).", "r²SCAN relaxation of the defect in the perfect supercell, with a search for lower electronic states, in our DFT code, 6 runs (577 atoms): 18 to 35 s each on one H100.", "HSE06 single point of the defect in the perfect supercell, with a search for lower electronic states, in our DFT code (577 atoms): 30 s on one H100.", "HSE06 single point of the host alone in the perfect supercell, with a search for lower electronic states, in our DFT code (576 atoms): 29 s on one H200.", "dielectric-dependent r²SCAN hybrid single point of the defect in the perfect supercell, with a search for lower electronic states, in our DFT code (577 atoms): 40 s on one H100.", "dielectric-dependent r²SCAN hybrid single point of the host alone in the perfect supercell, with a search for lower electronic states, in our DFT code (576 atoms): 36 s on one H200."]}